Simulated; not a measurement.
{"material": "Bi(0001) on Mg₂SiO₄(100) (olivine structure)", "family": "metal films on oxides and halides", "design": {"metal": "Bi(0001)", "substrate": "Mg2SiO4(100)"}, "interface": "Bi(0001) on Mg₂SiO₄(100) (olivine structure)", "metal_structure": "α-arsenic", "model": "A clean film on a clean face, at 0 K. It is strained to a common cell with at least six of its atoms to a layer, and never to a smaller one or a multiple of that, even where the two lattices match, so it usually meets the face at many different sites. The work of adhesion is the work to part them, or twice the metal's surface energy if that is less. The contact angle follows from it by the Young–Dupré equation.", "method": "r²SCAN+rVV10 with PAW at 450 eV, in the DFT code. The learned potential PET-MAD searched for the face's reconstruction and the film's placing, and DFT relaxed the lowest that it found, with the ceramic's lower half held and the film's outer layers rigid. There is no dipole correction. Each material's crystal and surface energy, and an insulator's band edges, were calculated once beforehand, and aren't among this design's timed runs.", "check_against_measurements": {"summary": "The work of adhesion was compared with published wetting, mostly read at second hand (Harding 1970, Ogino 1973, Li 1992, Gladkikh 2015, and others). Nearly all is of liquid drops, whose works were divided by 0.78, the median ratio of the liquids' measured tensions to the calculated surface energies. On 46 pairs, changes were 0.73 J/m² off, against 0.84 for predicting none, but changes of substrate alone were no better than predicting none, and Fe, Co and Ni on silica came out about 1 J/m² too low. So the least change is supported only for a change of metal. A single contact angle, fitted to all pairs, does better, at 0.60. Pairs that reacted in the laboratory were left out, though some are allowed here, such as Ti on MgO. The angle was not scored, and the height and the barrier are unchecked. Three pairs that were found later, on Y₂O₃ and BaTiO₃, were missed by 0.4 to 0.6 J/m², and leave those figures nearly as they are. Only 16 of the listed crystals were compared, so the rest are unchecked, as are films of Sb, Bi and compounds.", "properties": {"work of adhesion": {"bar": "missed, with an error in a change of 0.73 J/m² where at most 0.45 was allowed, and 73% of signs right where 80% were needed", "least_change_taken_as_resolved": "0.8 J/m²"}}, "failed": {"a work of adhesion's change between two substrates": "an error in a change of 0.68 J/m², against a bar of 0.45 and 0.60 for predicting no change"}}, "known_limit": "The work to part is the strained film's, while the metal's surface energy is the unstrained one. The contact angle, the cap on the work of adhesion and any interface energy therefore mix the two, and may be biased where the strain changes the film's area by over 5%, as it does in this cell. The size of that bias wasn't calculated.", "warnings": ["There is no spin–orbit coupling, which weakens the bonds of metallic bismuth, and lowers the conduction edge of a compound of lead or bismuth."], "work_of_adhesion_J_per_m2": 0.39, "work_to_part_J_per_m2": 0.39, "work_to_part_before_sides_relax_J_per_m2": 0.44, "work_to_part_by_PET_MAD_J_per_m2": 0.24, "given_back_as_sides_relax_J_per_m2": {"film": 0.02, "ceramic": 0.03}, "contact_angle_degrees": 75, "metal_surface_energy_J_per_m2": 0.31, "ceramic_surface_energy_mean_of_both_faces_J_per_m2": 1.37, "first_layer_above_highest_ceramic_atom_angstrom": 2.55, "first_layer_to_nearest_ceramic_atom": {"Bi–Mg": {"least_angstrom": 3.03, "mean_angstrom": 3.42, "film_atoms": 6, "film_atoms_near_the_least": 4, "near_means_within_angstrom": 0.35}, "Bi–O": {"least_angstrom": 2.89, "mean_angstrom": 3.33, "film_atoms": 6, "film_atoms_near_the_least": 3, "near_means_within_angstrom": 0.35}, "Bi–Si": {"least_angstrom": 3.41, "mean_angstrom": 4.14, "film_atoms": 6, "film_atoms_near_the_least": 1, "near_means_within_angstrom": 0.35}}, "in_the_top_angstrom_of_a_cell_of_the_bare_face": "1 Mg, 2 O and 1 Si", "area_angstrom2": 113.0, "film_principal_strains": [0.0492, 0.0142], "angle_as_laid_between_film_shortest_in_plane_bond_and_face_shortest_repeat_degrees": 0.0, "k_mesh": [5, 1, 1], "electron_barrier_with_HSE06_edges_eV": 4.11, "ceramic_HSE06_gap_on_its_mesh_eV": 6.75, "barrier_range_over_the_middle_atoms_eV": 0.43, "barrier_definition": "The bulk's HSE06 conduction edge, lined up on the electrostatic potential at the slab's middle atoms, less the slab's r²SCAN+rVV10 Fermi level. The range is the span of those atoms' line-ups. That span is between single sites of a thin, relaxed slab, and isn't the mean's error. In 173 test designs the innermost atoms alone moved the mean by at most about 0.25 eV.", "bulk_HSE06_and_r2SCAN_edges_seconds_on_16_CPUs": 66, "crystals": ["Mg₂SiO₄ is indexed in Pnma, with a = 10.146 Å, b = 5.956 Å, c = 4.743 Å, as DFT relaxed it. It started from the Crystallography Open Database's entry 9014297, which PET-MAD relaxed first.", "Bi is indexed in R-3m, with a = 4.521 Å, c = 12.034 Å, as DFT relaxed it. It started from the Crystallography Open Database's entry 9009658, which PET-MAD relaxed first."], "structure_relaxed_by_PET_MAD": {"cell_angstrom": [[0.0, 4.743, 0.0], [-23.823, 0.0, 0.0], [0.0, 0.0, 32.376]], "elements": ["Mg", "Mg", "Mg", "Mg", "O", "O", "O", "O", "O", "O", "O", "O", "Si", "Si", "Si", "Si", "O", "O", "O", "O", "O", "O", "O", "O", "Mg", "Mg", "Mg", "Mg", "Mg", "Mg", "Mg", "Mg", "O", "O", "O", "O", "O", "O", "O", "O", "Si", "Si", "Si", "Si", "O", "O", "O", "O", "O", "O", "O", "O", "Mg", "Mg", "Mg", "Mg", "Mg", "Mg", "Mg", "Mg", "O", "O", "O", "O", "O", "O", "O", "O", "Si", "Si", "Si", "Si", "O", "O", "O", "O", "O", "O", "O", "O", "Mg", "Mg", "Mg", "Mg", "Mg", "Mg", "Mg", "Mg", "O", "O", "O", "O", "O", "O", "O", "O", "Si", "Si", "Si", "Si", "O", "O", "O", "O", "O", "O", "O", "O", "Mg", "Mg", "Mg", "Mg", "Bi", "Bi", "Bi", "Bi", "Bi", "Bi", "Bi", "Bi", "Bi", "Bi", "Bi", "Bi", "Bi", "Bi", "Bi", "Bi", "Bi", "Bi", "Bi", "Bi", "Bi", "Bi", "Bi", "Bi", "Bi", "Bi", "Bi", "Bi", "Bi", "Bi", "Bi", "Bi", "Bi", "Bi", "Bi", "Bi"], "positions_angstrom": [[-1.492, 2.573, 5.5], [-7.447, 2.573, 5.5], [-13.403, 2.573, 5.5], [-19.359, 2.573, 5.5], [-3.137, 3.409, 5.678], [-9.093, 3.409, 5.678], [-15.049, 3.409, 5.678], [-21.004, 3.409, 5.678], [-5.801, 3.409, 5.678], [-11.757, 3.409, 5.678], [-17.712, 3.409, 5.678], [-23.668, 3.409, 5.678], [-4.469, 2.757, 6.356], [-10.425, 2.757, 6.356], [-16.38, 2.757, 6.356], [-22.336, 2.757, 6.356], [-4.469, 1.166, 6.511], [-10.424, 1.166, 6.511], [-16.38, 1.166, 6.511], [-22.336, 1.166, 6.511], [-1.491, 1.255, 6.859], [-7.447, 1.255, 6.859], [-13.402, 1.255, 6.859], [-19.358, 1.255, 6.859], [-23.775, 0.024, 7.341], [-5.908, 0.024, 7.341], [-11.864, 0.024, 7.341], [-17.819, 0.024, 7.341], [-3.03, 0.024, 7.342], [-8.986, 0.024, 7.342], [-14.941, 0.024, 7.342], [-20.897, 0.024, 7.342], [-4.469, 3.463, 7.875], [-10.424, 3.463, 7.875], [-16.38, 3.463, 7.875], [-22.336, 3.463, 7.875], [-1.491, 3.612, 8.245], [-7.446, 3.612, 8.245], [-13.402, 3.612, 8.245], [-19.358, 3.612, 8.245], [-1.49, 2.004, 8.363], [-7.446, 2.004, 8.363], [-13.402, 2.004, 8.363], [-19.358, 2.004, 8.363], [-2.788, 1.299, 9.05], [-8.743, 1.299, 9.05], [-14.699, 1.299, 9.05], [-20.655, 1.299, 9.05], [-0.193, 1.299, 9.05], [-6.149, 1.299, 9.05], [-12.104, 1.299, 9.05], [-18.06, 1.299, 9.05], [-4.467, 2.33, 9.618], [-10.422, 2.33, 9.618], [-16.378, 2.33, 9.618], [-22.334, 2.33, 9.618], [-1.488, 4.704, 10.231], [-7.435, 4.704, 10.22], [-13.398, 4.715, 10.238], [-19.365, 4.705, 10.222], [-3.155, 3.66, 10.752], [-9.126, 3.679, 10.75], [-15.08, 3.678, 10.757], [-21.054, 3.671, 10.744], [-5.743, 3.671, 10.739], [-11.715, 3.677, 10.757], [-17.668, 3.68, 10.747], [-23.641, 3.661, 10.754], [-4.449, 4.374, 11.444], [-10.419, 4.388, 11.452], [-16.375, 4.39, 11.45], [-22.349, 4.375, 11.448], [-4.446, 1.24, 11.521], [-10.42, 1.256, 11.525], [-16.373, 1.257, 11.523], [-22.349, 1.241, 11.525], [-1.484, 1.06, 11.961], [-7.419, 1.103, 11.896], [-13.395, 1.1, 11.94], [-19.375, 1.106, 11.896], [-0.032, 2.36, 12.496], [-5.975, 2.386, 12.466], [-11.94, 2.395, 12.487], [-17.914, 2.403, 12.458], [-2.937, 2.36, 12.489], [-8.879, 2.4, 12.457], [-14.85, 2.397, 12.485], [-20.818, 2.39, 12.467], [-4.452, 3.628, 12.941], [-10.414, 3.652, 12.957], [-16.378, 3.656, 12.956], [-22.342, 3.63, 12.947], [-1.486, 3.488, 13.32], [-7.423, 3.541, 13.267], [-13.396, 3.537, 13.305], [-19.371, 3.545, 13.266], [-1.485, 0.336, 13.473], [-7.423, 0.389, 13.415], [-13.395, 0.387, 13.46], [-19.37, 0.393, 13.416], [-2.834, 0.97, 14.148], [-8.766, 1.047, 14.055], [-14.737, 1.032, 14.124], [-20.709, 1.034, 14.092], [-0.139, 0.971, 14.153], [-6.083, 1.031, 14.088], [-12.052, 1.029, 14.126], [-18.027, 1.052, 14.054], [-4.49, 0.085, 14.438], [-10.395, 0.18, 14.41], [-16.397, 0.19, 14.406], [-22.304, 0.091, 14.446], [-33.3, 5.549, 17.358], [-29.168, 3.338, 17.169], [-25.309, 5.716, 17.149], [-21.374, 3.313, 17.184], [-17.241, 5.552, 17.347], [-37.172, 3.179, 17.207], [-34.59, 3.178, 18.86], [-30.519, 5.67, 18.654], [-26.549, 3.352, 18.753], [-22.663, 5.691, 18.713], [-18.678, 3.219, 18.718], [-38.39, 5.552, 18.809], [-35.732, 5.601, 21.252], [-31.762, 3.23, 21.252], [-27.792, 5.601, 21.252], [-23.821, 3.23, 21.252], [-19.85, 5.601, 21.252], [-15.88, 3.23, 21.252], [-33.085, 5.601, 22.865], [-29.115, 3.23, 22.865], [-25.144, 5.601, 22.865], [-21.174, 3.23, 22.865], [-17.204, 5.601, 22.865], [-37.056, 3.23, 22.865], [-34.409, 3.23, 25.263], [-30.438, 5.601, 25.263], [-26.468, 3.23, 25.263], [-22.498, 5.601, 25.263], [-18.527, 3.23, 25.263], [-38.379, 5.601, 25.263], [-35.732, 5.601, 26.876], [-31.762, 3.23, 26.876], [-27.792, 5.601, 26.876], [-23.821, 3.23, 26.876], [-19.85, 5.601, 26.876], [-15.88, 3.23, 26.876]]}, "structure_relaxed_by_DFT": {"cell_angstrom": [[0.0, 4.743, 0.0], [-23.823, 0.0, 0.0], [0.0, 0.0, 32.376]], "elements": ["Mg", "Mg", "Mg", "Mg", "O", "O", "O", "O", "O", "O", "O", "O", "Si", "Si", "Si", "Si", "O", "O", "O", "O", "O", "O", "O", "O", "Mg", "Mg", "Mg", "Mg", "Mg", "Mg", "Mg", "Mg", "O", "O", "O", "O", "O", "O", "O", "O", "Si", "Si", "Si", "Si", "O", "O", "O", "O", "O", "O", "O", "O", "Mg", "Mg", "Mg", "Mg", "Mg", "Mg", "Mg", "Mg", "O", "O", "O", "O", "O", "O", "O", "O", "Si", "Si", "Si", "Si", "O", "O", "O", "O", "O", "O", "O", "O", "Mg", "Mg", "Mg", "Mg", "Mg", "Mg", "Mg", "Mg", "O", "O", "O", "O", "O", "O", "O", "O", "Si", "Si", "Si", "Si", "O", "O", "O", "O", "O", "O", "O", "O", "Mg", "Mg", "Mg", "Mg", "Bi", "Bi", "Bi", "Bi", "Bi", "Bi", "Bi", "Bi", "Bi", "Bi", "Bi", "Bi", "Bi", "Bi", "Bi", "Bi", "Bi", "Bi", "Bi", "Bi", "Bi", "Bi", "Bi", "Bi", "Bi", "Bi", "Bi", "Bi", "Bi", "Bi", "Bi", "Bi", "Bi", "Bi", "Bi", "Bi"], "positions_angstrom": [[-1.492, 2.573, 5.5], [-7.447, 2.573, 5.5], [-13.403, 2.573, 5.5], [-19.359, 2.573, 5.5], [-3.137, 3.409, 5.678], [-9.093, 3.409, 5.678], [-15.049, 3.409, 5.678], [-21.004, 3.409, 5.678], [-5.801, 3.409, 5.678], [-11.757, 3.409, 5.678], [-17.712, 3.409, 5.678], [-23.668, 3.409, 5.678], [-4.469, 2.757, 6.356], [-10.425, 2.757, 6.356], [-16.38, 2.757, 6.356], [-22.336, 2.757, 6.356], [-4.469, 1.166, 6.511], [-10.424, 1.166, 6.511], [-16.38, 1.166, 6.511], [-22.336, 1.166, 6.511], [-1.491, 1.255, 6.859], [-7.447, 1.255, 6.859], [-13.402, 1.255, 6.859], [-19.358, 1.255, 6.859], [-23.775, 0.024, 7.341], [-5.908, 0.024, 7.341], [-11.864, 0.024, 7.341], [-17.819, 0.024, 7.341], [-3.03, 0.024, 7.342], [-8.986, 0.024, 7.342], [-14.941, 0.024, 7.342], [-20.897, 0.024, 7.342], [-4.469, 3.463, 7.875], [-10.424, 3.463, 7.875], [-16.38, 3.463, 7.875], [-22.336, 3.463, 7.875], [-1.491, 3.612, 8.245], [-7.446, 3.612, 8.245], [-13.402, 3.612, 8.245], [-19.358, 3.612, 8.245], [-1.49, 2.004, 8.363], [-7.446, 2.004, 8.363], [-13.402, 2.004, 8.363], [-19.358, 2.004, 8.363], [-2.788, 1.299, 9.05], [-8.743, 1.299, 9.05], [-14.699, 1.299, 9.05], [-20.655, 1.299, 9.05], [-0.193, 1.299, 9.05], [-6.149, 1.299, 9.05], [-12.104, 1.299, 9.05], [-18.06, 1.299, 9.05], [-4.467, 2.33, 9.618], [-10.422, 2.33, 9.618], [-16.378, 2.33, 9.618], [-22.334, 2.33, 9.618], [-1.492, 4.699, 10.193], [-7.438, 4.705, 10.194], [-13.402, 4.715, 10.206], [-19.367, 4.708, 10.198], [-3.152, 3.659, 10.764], [-9.127, 3.678, 10.754], [-15.079, 3.678, 10.763], [-21.059, 3.674, 10.759], [-5.75, 3.67, 10.753], [-11.725, 3.677, 10.763], [-17.679, 3.681, 10.755], [-23.654, 3.662, 10.769], [-4.452, 4.37, 11.449], [-10.424, 4.383, 11.445], [-16.381, 4.386, 11.446], [-22.356, 4.374, 11.455], [-4.446, 1.236, 11.548], [-10.426, 1.25, 11.55], [-16.379, 1.252, 11.546], [-22.363, 1.24, 11.558], [-1.49, 1.045, 11.983], [-7.427, 1.097, 11.91], [-13.398, 1.099, 11.95], [-19.388, 1.104, 11.91], [-0.046, 2.367, 12.466], [-5.986, 2.389, 12.459], [-11.953, 2.404, 12.467], [-17.926, 2.406, 12.447], [-2.945, 2.36, 12.469], [-8.881, 2.4, 12.446], [-14.852, 2.404, 12.468], [-20.822, 2.399, 12.464], [-4.452, 3.621, 12.948], [-10.421, 3.64, 12.952], [-16.385, 3.644, 12.952], [-22.359, 3.63, 12.959], [-1.495, 3.466, 13.336], [-7.432, 3.536, 13.284], [-13.401, 3.543, 13.324], [-19.378, 3.546, 13.286], [-1.499, 0.315, 13.474], [-7.428, 0.386, 13.422], [-13.404, 0.396, 13.466], [-19.377, 0.396, 13.423], [-2.827, 0.952, 14.194], [-8.769, 1.045, 14.08], [-14.736, 1.05, 14.144], [-20.707, 1.045, 14.119], [-0.173, 0.949, 14.211], [-6.096, 1.034, 14.107], [-12.072, 1.044, 14.16], [-18.037, 1.058, 14.07], [-4.503, 0.09, 14.42], [-10.416, 0.184, 14.356], [-16.394, 0.197, 14.351], [-22.305, 0.111, 14.426], [-33.165, 5.584, 17.149], [-29.192, 3.223, 16.984], [-25.246, 5.774, 16.812], [-21.201, 3.178, 16.906], [-17.228, 5.576, 17.19], [-37.143, 3.092, 16.799], [-34.591, 3.192, 18.58], [-30.437, 5.565, 18.559], [-26.486, 3.384, 18.469], [-22.576, 5.586, 18.428], [-18.608, 3.227, 18.614], [-38.278, 5.48, 18.523], [-35.746, 5.607, 20.907], [-31.776, 3.236, 20.907], [-27.806, 5.607, 20.907], [-23.835, 3.236, 20.907], [-19.864, 5.607, 20.907], [-15.894, 3.236, 20.907], [-33.099, 5.607, 22.52], [-29.129, 3.236, 22.52], [-25.158, 5.607, 22.52], [-21.188, 3.236, 22.52], [-17.218, 5.607, 22.52], [-37.07, 3.236, 22.52], [-34.423, 3.236, 24.918], [-30.452, 5.607, 24.918], [-26.482, 3.236, 24.918], [-22.512, 5.607, 24.918], [-18.541, 3.236, 24.918], [-38.393, 5.607, 24.918], [-35.746, 5.607, 26.531], [-31.776, 3.236, 26.531], [-27.806, 5.607, 26.531], [-23.835, 3.236, 26.531], [-19.864, 5.607, 26.531], [-15.894, 3.236, 26.531]]}, "run_times": ["search of a film's placings with PET-MAD (148 atoms): 118 s on 16 vCPUs (AMD EPYC).", "r²SCAN+rVV10 relaxation of a slab, 5 runs (36 to 148 atoms): 53 to 274 s each on 16 vCPUs (AMD EPYC, Intel Xeon).", "r²SCAN+rVV10 levels of a slab (148 atoms): 74 s on 16 vCPUs (AMD EPYC)."]}